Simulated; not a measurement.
{"formula": "RbH2PO4", "space_group": "I-42d", "property": "the elastic constants, and the bulk, shear and Young's moduli", "method": {"name": "small strains, starting from the crystal as relaxed in RPBE", "program": "our DFT code", "run_in": "RPBE", "as_run": ["Our DFT code strained the relaxed crystal, in RPBE."], "in_general": "The cell is strained slightly along each independent direction, its atoms are relaxed, and the elastic constants are read from the stresses, in the ground state's own method and magnetic order. The moduli are Hill's means for a dense polycrystal at 0 K. They say how a perfect crystal gives at first, and nothing of when it yields or breaks. Our DFT code, VASP or ABINIT gives the forces and stresses, and our own scripts fit the constants to them. Outside our DFT code they also relax the atoms, and they correct VASP's stress for its cutoff.", "caveats": ["In the real crystal, the H of each of the shortest hydrogen bonds lies in one of two places at random. Here it lies midway between them."]}, "notes": ["Our DFT code strained the relaxed crystal, in RPBE."], "caution": "Some of these results are doubtful; see the notes after them.", "structure": {"cell": {"a": 7.889, "c": 7.583}, "sites": [["Rb", "4a", 0, 0, 0], ["H", "8d", 0.3767, 0.25, 0.125], ["P", "4b", 0, 0, 0.5], ["O", "16e", 0.0964, 0.631, 0.8689]], "relaxed_in": "RPBE", "starting_structure": "a calculated one from the Materials Project"}, "values": {"bulk_modulus_in_GPa": null, "shear_modulus_in_GPa": null, "Young's_modulus_in_GPa": null}, "notes_on_the_results": {"notes": ["Stiffness: a strain of about 1% moves atoms by up to 0.30 Å, and that cell ends about 18 meV per atom below the relaxed crystal. So the crystal is unstable, or only a small barrier keeps it from a lower structure, and there are no reliable elastic constants. Atoms of the site H move furthest, one of them roughly along b, under the strain ε₃ = +1%, ε₆ = −1.5% (x along a and y in the plane of a and b).", "A linear fit to the stresses all the same gives, in GPa, C₁₁ = 49.7, C₁₂ = −11.4, C₁₃ = 13.5, C₃₃ = 37.3, C₄₄ = 7.2, C₆₆ = 9.1 (atoms relaxed under strains of about 1%, x along a and y in the plane of a and b). Hill's mean of those gives a bulk modulus of 18.4 GPa and a shear modulus of 11.1 GPa. These numbers may be far off, and don't count as results.", "That fit includes the lower structure's stress, so its numbers aren't this crystal's."]}, "run_times": {"this_calculation": ["Our DFT code, RPBE relaxation in a fixed cell for the elastic constants, 2 runs (16 atoms, 72 k-points): 44 s (21 steps) and 73 s (23 steps) on 16 vCPUs.", "Our DFT code, RPBE relaxation in a fixed cell for the elastic constants, 2 runs (16 atoms, 72 k-points): 2.8 min (18 steps) and 3.0 min (20 steps) on 4 vCPUs (Intel Xeon).", "Together these used 54 vCPU-minutes."]}}